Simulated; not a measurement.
{"formula": "CeYSeS", "space_group": "R3m", "property": "orbital make-up of the electronic states", "method": {"name": "r²SCAN, with Löwdin's projections of the states", "program": "our DFT code", "known_error": "In our tests on 61 crystals, our DFT code and VASP agreed within 0.05 eV on a centre and 1 point on a share nine times in ten, but another choice of orbitals often changes a share by 10 to 60% of itself, and typically moves a centre by 0.1 eV, or by 0.3 for an early metal's d and 0.7 for a metal's p."}, "notes": ["Our DFT code projects the states on free atoms' orbitals, made orthogonal by Löwdin's method, and our own script averages over energy, so counts and shares are approximate.", "A shell's centre is the mean energy of the middle 80% of its filled states, over all its element's atoms, and its marks are the means around their 10% and 90% points. Its count includes its share of the bonds, so a formally empty shell has one too.", "Energies are from the Fermi level, and states are counted down to −12 eV, or −17 for Ce 5d, Y 4d, Se 4p and S 3p. A shell may have gaps between its marks, so its centre is a mean and needn't be a level. Weight in a distant band can pull a mark far out, and the centre too.", "Densities of states are of both spins, and are converged to about 5%, except beside narrow peaks and in dips. Those at the Fermi level are averaged over about 0.1 eV, so beside a steep edge they take in its tail.", "The rest of the states lies in shells that aren't named, such as most elements' outer s, or in no orbital, as between the atoms. Most metals' empty p shells aren't projected on, so their neighbours' counts and shares take in part of that weight.", "The d shells of Ce and Y are wide enough to take in part of the neighbours' states, so their weight in the filled states and at the Fermi level can be too high.", "These states are calculated without spin–orbit coupling, which would split Ce 4f and Se 4p.", "The remaining notes are on the crystal's structure and ground state.", "r²SCAN leaves the 4f electron of trivalent Ce at the Fermi level, which can make an insulator a metal. A partly filled 4f shell has several states in r²SCAN, and a calculation can end in one that is up to 0.1 eV per atom above the lowest.", "r²SCAN can give a metal moments that are too large, or that the real one lacks, and can choose the wrong order."], "caution": "The crystal's structure or ground state is in some doubt; see the notes after the results.", "values": {"filled_shells": {"Ce 5d": {"electrons_per_atom": 2.1, "centre_eV": null, "lower_mark_eV": null, "upper_mark_eV": -0.4}, "Ce 4f": {"electrons_per_atom": 1.3, "centre_eV": -0.5, "lower_mark_eV": -2.2, "upper_mark_eV": -0.2}, "Y 4d": {"electrons_per_atom": 2.1, "centre_eV": null, "lower_mark_eV": null, "upper_mark_eV": -0.4}, "Se 4p": {"electrons_per_atom": 4.6, "centre_eV": -4.59, "lower_mark_eV": -5.8, "upper_mark_eV": -3.8}, "S 3p": {"electrons_per_atom": 4.5, "centre_eV": -5.24, "lower_mark_eV": -6.1, "upper_mark_eV": -4.3}}, "states_at_the_fermi_level_per_eV_per_atom": 0.54, "mean_states_per_eV_per_atom_in_ranges_from_the_fermi_level": {"−1.5 to 0 eV": 0.48, "−0.3 to 0 eV": 0.48, "0 to 0.3 eV": 0.82, "0 to 1.5 eV": 1.94}, "shares_at_the_fermi_level_percent": {"Ce 4f": 35, "Ce 5d": 29, "Y 4d": 26, "Se 4p": 3, "S 3p": 2, "the rest": 6}, "states_at_the_fermi_level_per_eV_per_atom_of_its_element": {"Ce 5d": 0.63, "Ce 4f": 0.76, "Y 4d": 0.56, "Se 4p": 0.056, "S 3p": 0.044}}, "structure": {"cell": {"a": 4.048, "c": 20.413}, "sites": [["Ce", "3a", 0, 0, 0], ["Y", "3a", 0, 0, 0.4856], ["Se", "3a", 0, 0, 0.238], ["S", "3a", 0, 0, 0.7488]], "relaxed_in": "r²SCAN", "starting_structure": "a calculated one from the Alexandria database"}, "ground_state": {"method": "r²SCAN", "program": "our DFT code", "energy_above_hull_meV_per_atom": 0, "magnetic_order": "ferromagnetic", "kind_of_order_is_decided_in_this_method": false}, "notes_on_the_results": {"notes": ["Part of Ce 5d lies far down, among the s bands, which pull its lower mark down to −10.2 eV, and can pull its centre too, which comes out at −3.47 eV, so neither is given as a value.", "Part of Y 4d lies far down, among the s bands, which pull its lower mark down to −10.7 eV, and can pull its centre too, which comes out at −3.85 eV, so neither is given as a value.", "Within 1.5 eV of the Fermi level the density of states, per eV and atom and averaged over about 0.1 eV, is highest (4.07) at +1.40 eV. Within 1.5 eV of the Fermi level it is lowest (0.13) at the lower end of that range.", "The remaining notes are on the crystal's structure and ground state.", "The magnetic order is undecided, since the lowest states are too close to rank with confidence.", "A distortion to a lower symmetry strains the crystal by up to 0.4%, which is averaged out in the structure that is given."]}, "run_times": {"this_property": ["Our DFT code, r²SCAN single point with density of states (4 atoms, 11×11×11 k-mesh, 20×20×20 k-mesh for the density of states, spin-polarised): 2.5 min on 16 vCPUs (AMD EPYC)."]}}